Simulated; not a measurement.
{"formula": "EuPdIn", "space_group": "P-62m", "property": "electric field gradients and quadrupole couplings", "method": {"name": "r²SCAN", "program": "our DFT code", "known_error": "In our tests on 74 crystals, none a known magnet or with a U, 83 quadrupole couplings lay typically 10% from the measured ones, but small ones can be far off, and in four salts with nearly degenerate d orbitals Fe's Mössbauer splittings were mostly 1.6 to 3 times too large."}, "notes": ["The gradients are for atoms at rest. Vzz is the tensor's principal value of largest size. A coupling is the size of eQVzz/h, for the isotope's tabulated quadrupole moment Q (Stone, IAEA, INDC(NDS)-0833, 2021). A site's number counts its element's sites in the structure's order.", "Spin–orbit coupling is left out, which can move the gradients at and beside Eu and In. In our tests it moved some heavy elements' by next to nothing, and Bi's in Bi₂Se₃ by over half.", "We haven't compared a gradient at Eu with measurement, so the known error doesn't cover it.", "The remaining notes are on the crystal's structure and ground state.", "A real form can lie above another if it is made at high pressure or temperature. DFT can also misrank two forms, as r²SCAN puts rutile above anatase, and hcp Co above bcc.", "r²SCAN puts Eu's filled 4f levels too high, which narrows the gap of a compound of divalent Eu or closes it, and its volume can be 5% too small.", "r²SCAN can choose the wrong magnetic order in a metal."], "caution": "Some of these results are doubtful; see the notes after them.", "structure": {"cell": {"a": 7.663, "c": 4.167}, "sites": [["Eu", "3f", 0.4115, 0, 0], ["Pd", "1a", 0, 0, 0], ["Pd", "2d", "1/3", "2/3", 0.5], ["In", "3g", 0.7509, 0, 0.5]], "relaxed_in": "r²SCAN", "starting_structure": "a calculated one from the Materials Project"}, "values": {"sites": {"Eu": {"Vzz_1e21_V_per_m2": -4.55, "asymmetry": 0.9, "isotope": "151Eu", "quadrupole_coupling_size_MHz": 99.4, "highest_NQR_line_MHz": 26.7}, "Pd1": {"Vzz_1e21_V_per_m2": 0.91, "asymmetry": 0.34, "isotope": "105Pd", "quadrupole_coupling_size_MHz": 14.6, "highest_NQR_line_MHz": 4.28}, "Pd2": {"Vzz_1e21_V_per_m2": 13.6, "asymmetry": 0.01, "isotope": "105Pd", "quadrupole_coupling_size_MHz": 217, "highest_NQR_line_MHz": 65.2}, "In": {"Vzz_1e21_V_per_m2": 0.45, "asymmetry": 0.1, "Vzz_axis": "at right angles to c", "isotope": "115In", "quadrupole_coupling_size_MHz": 8.35, "highest_NQR_line_MHz": 1.39}}}, "ground_state": {"method": "r²SCAN", "program": "our DFT code", "energy_above_hull_meV_per_atom": 11, "magnetic_order": "antiferromagnetic", "kind_of_order_is_decided_in_this_method": false}, "notes_on_the_results": {"notes": ["At In, a coarser mesh of k-points changes the gradient by 20%.", "Among the atoms of In, Vzz lies along 3 different directions.", "By Löwdin's projections, In's p orbital along the axis of Vzz holds 0.70 electrons, and the two across it 0.69 each on average. These counts move charge from anions to cations, so they compare only between sites with like neighbours, and to about 0.03 electron. In our tests an imbalance of under 0.2 electron followed the gradient poorly.", "The gradient at Pd1 and Pd2 is what is left of large parts that cancel. In our repeats of gradients over 0.3 × 10²¹ V/m² that passed our other checks, our DFT code's and VASP's sizes differed by over a quarter at 3 of 36 sites of Pd and 12 of 55 of Pt.", "At Eu, Pd1 and Pd2, a coarser mesh of k-points may change the gradient by up to a quarter, or by 0.04 × 10²¹ V/m² where it is small.", "The gradients are those of the magnetic state, whose order, uneven filling of the orbitals or slight distortion can give a site a gradient or an asymmetry that the structure's symmetry forbids. Where it makes a site's atoms differ, the largest is given. Vzz runs from −0.41 to +0.45 at In. An NQR line leaves out the hyperfine field of that order, which would split it.", "Where the asymmetry is near 1, Vzz's sign and axis say little.", "The remaining notes are on the crystal's structure and ground state.", "The crystal lies 11 meV per atom above another structure of this formula, one from the Materials Project in space group Pnma.", "The magnetic order is undecided, since the lowest states are too close to rank with confidence."]}, "run_times": {"this_property": ["Our DFT code, r²SCAN single point with electric field gradients, 2 runs (18 atoms, spin-polarised): 94 s (240 k-points) and 4.6 min (480 k-points) on 16 vCPUs (AMD EPYC).", "Our DFT code, r²SCAN single point (18 atoms, 294 k-points, spin-polarised): 3.6 min on 16 vCPUs (AMD EPYC).", "Together these used 2.6 vCPU-hours."]}}